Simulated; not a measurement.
{"formula": "Ba2LaIr", "space_group": "R3m", "property": "relaxed structure and formation energy", "method": {"name": "r²SCAN", "program": "our DFT code", "known_error": "On alloys and other crystals with few anions or none in our tests, it missed measured formation enthalpies by 0.05 eV per atom and volumes by 1.5% on average. Its competing phases and elements may have used any of our builds. Put on one zero, their energies agreed within 0.13 meV per atom in nine of ten, but about one magnetic run in fifty ended in another state."}, "notes": ["A learned potential took the relaxation's first steps, and DFT finished it. No distortion of lower symmetry was looked for, except any that an order of spins or orbitals brings, so the crystal may be unstable against one.", "The values with spin–orbit coupling rest on a further run, with no atom moved and the spins started along c. All the others leave it out. In our tests on six compounds, our DFT code and VASP differed by 0.01 eV per atom on average in the coupling's effect on the formation energy.", "The hull is built from a list of measured and predicted phases of these elements, in the same method. Most of those were relaxed by a learned potential and then loosely by DFT, which in a few left the potential's cell as it was.", "In our tests the cohesive energies of 22 transition metals missed by 0.4 eV per atom on average, and a compound carries its elements' errors in proportion.", "The states at the Fermi level are averaged over about 0.1 eV.", "A label such as Ba1 counts that element's sites, in the structure's order.", "The formation energy is relative to bcc Ba, double hcp La and fcc Ir.", "Our list of phases has no other structure of this formula, so none was compared.", "r²SCAN can give a metal moments that are too large, or that the real one lacks, and can choose the wrong order."], "caution": "Some of these results are doubtful; see the notes after them.", "structure": {"cell": {"a": 4.389, "c": 32.425}, "sites": [["Ba", "3a", 0, 0, 0], ["Ba", "3a", 0, 0, 0.2103], ["La", "3a", 0, 0, 0.4298], ["Ir", "3a", 0, 0, 0.7244]], "relaxed_in": "r²SCAN", "before_relaxation": {"source": "a calculated one from the Alexandria database", "space_group": "R3m", "cell": {"a": 4.38, "c": 32.305}, "sites": [["Ba", "3a", 0, 0, 0], ["Ba", "3a", 0, 0, 0.2109], ["La", "3a", 0, 0, 0.4322], ["Ir", "3a", 0, 0, 0.7262]]}}, "values": {"formation_energy_eV_per_atom": -0.335, "energy_above_hull_meV_per_atom": 81, "cohesive_energy_eV_per_atom": 4.12, "band_gap_eV": 0.0, "states_at_fermi_level_per_eV_per_atom": 0.58, "unenhanced_sommerfeld_coefficient_mJ_per_K2_per_mol_of_atoms": 1.37, "density_g_per_cm3": 5.58, "volume_Å3_per_atom": 45.07, "magnetic_order": "ferromagnetic", "kind_of_order_is_decided_in_this_method": false, "net_moment_μB_per_formula_unit": 0.16, "formation_energy_with_spin_orbit_eV_per_atom": -0.304, "band_gap_with_spin_orbit_eV": 0.0, "states_at_fermi_level_with_spin_orbit_per_eV_per_atom": 0.57, "dimensions_of_bonding": 3, "is_polar": true, "nearest_neighbours_Å": {"La–Ir": 2.83, "Ba–Ir": 3.15, "Ba–Ba": 4.39}, "neighbours": {"Ba1": "3 Ir at 3.15 Å, 3 La at 4.03 Å and 9 Ba (6 at 4.39 and 3 at 4.73 Å)", "Ba2": "9 Ba (6 at 4.39 and 3 at 4.73 Å) and 3 La at 4.48 Å [cuboctahedron]", "La": "3 Ir at 2.83 Å, 6 Ba (3 at 4.03 and 3 at 4.48 Å) and 6 La at 4.39 Å", "Ir": "3 La at 2.83 Å and 3 Ba at 3.15 Å"}, "lowest_mixture_of_other_formulas": [{"formula": "Ba6Ir", "space_group": "Pnma", "share_of_atoms": 0.583, "formation_energy_eV_per_atom": -0.181, "structure_is_from": "Alexandria"}, {"formula": "La5Ir3", "space_group": "P4/ncc", "share_of_atoms": 0.222, "formation_energy_eV_per_atom": -0.729, "structure_is_from": "the Materials Project"}, {"formula": "La4Ir3", "space_group": "I-43d", "share_of_atoms": 0.194, "formation_energy_eV_per_atom": -0.76, "structure_is_by_analogy": true}], "energy_above_that_mixture_meV_per_atom": 81}, "notes_on_the_results": {"notes": ["A rougher run with slight opposed spins ended close enough in energy to parallel spins that those may not be the lowest, so the kind of order isn't decided."]}, "run_times": {"relaxation_and_ground_state": ["The learned potential PET-MAD, first guess at the structure, which DFT may not use (4 atoms): 14 s on 4 vCPUs (AMD EPYC).", "Our DFT code, r²SCAN single point, 6 runs: from 11 s (4 atoms, 256 k-points, light settings) to 47 s (4 atoms, 242 k-points, spin-polarised, light settings) on 4 vCPUs (Intel Xeon), summing to 2.8 min.", "Our DFT code, r²SCAN single point, 2 runs (8 atoms, 128 k-points, spin-polarised, light settings): 17 to 35 s each on 16 vCPUs.", "Our DFT code, r²SCAN relaxation (4 atoms, 338 k-points, 6 steps): 45 s on 4 vCPUs (Intel Xeon).", "Our DFT code, r²SCAN relaxation, 3 runs (4 atoms): from 29 s (338 k-points, spin-polarised, 5 steps) to 90 s (1,250 k-points, spin-polarised, 4 steps) on 16 vCPUs (Intel Xeon), summing to 2.5 min.", "Our DFT code, r²SCAN single point with band energies (4 atoms, 1,250 k-points, bands at 144 k-points, spin-polarised): 2.0 min on 16 vCPUs (Intel Xeon).", "Our DFT code, r²SCAN single point with density of states (4 atoms, 968 k-points, spin-polarised): 58 s on 16 vCPUs (Intel Xeon).", "Our DFT code, r²SCAN+SOC single point with density of states (4 atoms, 968 k-points): 3.1 min on 16 vCPUs (Intel Xeon).", "Together these used 2.8 vCPU-hours."]}}